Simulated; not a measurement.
{"formula": "Sr2PtAs2", "space_group": "C2/m", "property": "relaxed structure and formation energy", "method": {"name": "r²SCAN+rVV10", "program": "our DFT code"}, "notes": ["A learned potential took the relaxation's first steps, and DFT finished it. No distortion of lower symmetry was looked for, except any that an order of spins or orbitals brings, so the crystal may be unstable against one.", "The values with spin–orbit coupling rest on a further run, with no atom moved. All the others leave it out. In our tests on six compounds, our DFT code and VASP differed by 0.01 eV per atom on average in the coupling's effect on the formation energy.", "The hull is built from a list of measured and predicted phases of these elements, in the same method. Most of those were relaxed by a learned potential and then loosely by DFT, which in a few left the potential's cell as it was.", "In our tests the cohesive energies of 22 transition metals missed by 0.4 eV per atom on average, and a compound carries its elements' errors in proportion.", "The states at the Fermi level are averaged over about 0.1 eV.", "A label such as Sr1 counts that element's sites, in the structure's order.", "The formation energy is relative to fcc Sr (ferromagnetic in r²SCAN+rVV10, unlike the real metal; the moments lower that metal by about 8 meV per Sr atom), fcc Pt and grey As.", "Our list of phases has no other structure of this formula, so none was compared."], "values": {"formation_energy_eV_per_atom": -1.165, "energy_above_hull_meV_per_atom": 44, "cohesive_energy_eV_per_atom": 4.39, "band_gap_eV": 0.0, "states_at_fermi_level_per_eV_per_atom": 0.34, "unenhanced_sommerfeld_coefficient_mJ_per_K2_per_mol_of_atoms": 0.79, "density_g_per_cm3": 6.78, "volume_Å3_per_atom": 25.47, "magnetic_order": "none", "formation_energy_with_spin_orbit_eV_per_atom": -1.154, "band_gap_with_spin_orbit_eV": 0.0, "states_at_fermi_level_with_spin_orbit_per_eV_per_atom": 0.33, "dimensions_of_bonding": 3, "is_polar": false, "nearest_neighbours_Å": {"Pt–As": 2.44, "Sr–As": 3.17}, "neighbours": {"Sr1": "6 As at 3.17 to 3.40 Å and 2 Pt at 3.24 Å [SrAs₆ trigonal prism]", "Sr2": "7 As at 3.19 to 3.38 Å and 3 Pt (1 at 3.29 and 2 at 3.31 Å)", "Pt": "3 As (2 at 2.44 and 1 at 2.48 Å) [PtAs₃ trigonal plane]", "As1": "2 Pt at 2.44 Å, 1 As at 2.51 Å and 6 Sr (1 at 3.26, 3 at 3.29 and 2 at 3.38 Å)", "As2": "1 Pt at 2.48 Å and 7 Sr at 3.17 to 3.40 Å"}, "shortest_distances_of_other_pairs_Å": {"Sr–Sr": 3.44}, "lowest_mixture_of_other_formulas": [{"formula": "SrPtAs", "space_group": "I4_1md", "share_of_atoms": 0.6, "formation_energy_eV_per_atom": -1.151, "structure_is_from": "Alexandria"}, {"formula": "SrAs", "space_group": "P-62m", "share_of_atoms": 0.4, "formation_energy_eV_per_atom": -1.297, "structure_is_from": "the Materials Project"}], "energy_above_that_mixture_meV_per_atom": 44}, "structure": {"cell": {"a": 11.553, "b": 4.211, "c": 11.179, "beta": 110.49}, "sites": [["Sr", "4i", 0.0831, 0, 0.3991], ["Sr", "4i", 0.3046, 0, 0.8574], ["Pt", "4i", 0.4265, 0, 0.1827], ["As", "4i", 0.0465, 0, 0.914], ["As", "4i", 0.3405, 0, 0.3571]], "relaxed_in": "r²SCAN+rVV10", "before_relaxation": {"source": "a calculated one from the Alexandria database", "space_group": "C2/m", "cell": {"a": 11.741, "b": 4.227, "c": 11.322, "beta": 110.27}, "sites": [["Sr", "4i", 0.0833, 0, 0.3973], ["Sr", "4i", 0.3059, 0, 0.8578], ["Pt", "4i", 0.4272, 0, 0.1863], ["As", "4i", 0.0521, 0, 0.9174], ["As", "4i", 0.3408, 0, 0.3583]]}}, "notes_on_the_results": {"notes": ["Through its 6 As, Sr1 shares faces with 2 Sr, edges with 9 Sr and 2 Pt, and corners with 10 Sr (Sr–As–Sr 135 to 163°) and 3 Pt. Through its 7 As, Sr2 shares faces with 4 Sr, edges with 7 Sr and 4 Pt, and corners with 10 Sr and 4 Pt. Through its 3 As, Pt shares edges with 6 Sr, and corners with 7 Sr and 2 Pt (Pt–As–Pt 120°).", "The relaxed crystal is itself among the listed phases, one from Alexandria.", "No lower state came from starting with parallel or opposed spins."], "on_the_method": {"known_error": "On compounds with a large volume per atom in our tests, it missed measured formation enthalpies by 0.06 eV per atom and volumes by 1.7% on average. Its competing phases and elements may have used any of our builds. Put on one zero, their energies agreed within 0.13 meV per atom in nine of ten, but about one magnetic run in fifty ended in another state."}}, "run_times": {"relaxation_and_ground_state": ["The learned potential PET-MAD, first guess at the structure, which DFT may not use (10 atoms): 12 s on 4 vCPUs (AMD EPYC).", "Our DFT code, r²SCAN+rVV10 single point, 3 runs (10 atoms): from 17 s (40 k-points, spin-polarised) to 24 s (150 k-points, light settings) on 4 vCPUs, summing to 65 s.", "Our DFT code, r²SCAN+rVV10 single point, 9 runs: from 7 s (10 atoms, 196 k-points, light settings) to 21 s (20 atoms, 98 k-points, spin-polarised, light settings) on 16 vCPUs (AMD EPYC), summing to 1.9 min.", "Our DFT code, r²SCAN+rVV10 relaxation (10 atoms, 180 k-points, 6 steps): 14 s on 16 vCPUs (AMD EPYC).", "Our DFT code, r²SCAN+rVV10 single point with band energies (10 atoms, 180 k-points, bands at 253 k-points): 27 s on 16 vCPUs (AMD EPYC).", "Our DFT code, r²SCAN+rVV10 single point with density of states (10 atoms, 100 k-points, 800-point k-mesh for the density of states): 15 s on 16 vCPUs (AMD EPYC).", "Our DFT code, r²SCAN+rVV10+SOC single point with density of states (10 atoms, 100 k-points, 800-point k-mesh for the density of states): 51 s on 16 vCPUs (AMD EPYC).", "Together these used 64 vCPU-minutes."]}}